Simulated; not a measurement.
{"formula": "Ti5Si3", "space_group": "P6_3/mcm", "property": "the elastic constants, and the bulk, shear and Young's moduli", "method": {"name": "small strains, starting from the crystal as relaxed in revPBE", "program": "our DFT code", "run_in": "revPBE", "as_run": ["Our DFT code strained the relaxed crystal, in revPBE."], "in_general": "The cell is strained slightly along each independent direction, its atoms are relaxed, and the elastic constants are read from the stresses, in the ground state's own method and magnetic order. The moduli are Hill's means for a dense polycrystal at 0 K. They say how a perfect crystal gives at first, and nothing of when it yields or breaks. Our DFT code, VASP or ABINIT gives the forces and stresses, and our own scripts fit the constants to them. Outside our DFT code they also relax the atoms, and they correct VASP's stress for its cutoff."}, "notes": ["Our DFT code strained the relaxed crystal, in revPBE."], "structure": {"cell": {"a": 7.506, "c": 5.16}, "sites": [["Ti", "4d", "1/3", "2/3", 0], ["Ti", "6g", 0.2507, 0, 0.25], ["Si", "6g", 0.6082, 0, 0.25]], "relaxed_in": "revPBE", "starting_structure": "a measured one from the Crystallography Open Database"}, "values": {"bulk_modulus_in_GPa": 134, "shear_modulus_in_GPa": 92, "Young's_modulus_in_GPa": 224}, "notes_on_the_results": {"notes": ["Elastic constants in GPa (atoms relaxed under strains of about 2%, x along a and y in the plane of a and b): C₁₁ = 272, C₁₂ = 106, C₁₃ = 50.6, C₃₃ = 259, C₄₄ = 90.3.", "A polycrystal, by Hill's mean: bulk modulus 134 GPa, shear modulus 91.7 GPa, Young's modulus 224 GPa, Poisson's ratio 0.22."]}, "run_times": {"this_calculation": ["Our DFT code, revPBE relaxation in a fixed cell for the elastic constants, 4 runs (16 atoms, 1,053 k-points): from 14 s (4 steps) to 92 s (5 steps) on 16 vCPUs (AMD EPYC), summing to 3.0 min."]}}